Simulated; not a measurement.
{"formula": "LaCH", "space_group": "C2/m", "property": "optical response and colour of a metal", "method": {"name": "r²SCAN", "program": "dft", "known_error": "In our tests on 21 metals, its reflectance near 633 nm missed the measured one by 4 percentage points in the median, but by 19 to 28 in copper, TiN and AuAl₂, and in an earlier test by 38 in VN."}, "notes": ["The spectrum is that of independent particles, without local fields or spin–orbit coupling. The free electrons' damping isn't calculated, but taken as 0.1 eV. The transitions between bands are smeared by 0.1 eV, and their lifetimes, which would smooth peaks and dips, are left out.", "A reflectance is a flat surface's at normal incidence, and the colour is that of its mirror reflection in daylight. They and ε are means over polarisations. The film is free-standing and has that mean ε, and the sunlight is AM1.5G. The sphere is far smaller than the wavelength, and a value for a range is a mean over photon energy. The dip is the lowest clear local minimum from 390 to 750 nm, and its place is only rough.", "r²SCAN misplaces the f levels of La, so the transitions from or to them are unreliable.", "The lowest plasmon is taken as the first energy at which ε₁ rises through zero with an ε₂ under 2, or under 5 if that zero is sharp. The strongest peak of energy loss can lie far higher."], "values": {"unscreened_plasma_energy_of_free_electrons_eV": 3.04, "least_unscreened_plasma_energy_over_polarisations_eV": 2.06, "polarisation_of_plasmon_and_onset": "in the direction in which the crystal conducts best", "lowest_plasmon_eV": 2.68, "interband_onset_eV": null, "width_of_clear_window_above_plasmon_eV": 0.11, "reflectance_percent": {"450 nm": 10, "550 nm": 46, "633 nm": 50, "650 nm": 50}, "permittivity_at_633_nm": {"ε1": -2.5, "ε2": 6.0}, "dip_in_reflectance": {"wavelength_nm": 440, "reflectance_percent": 9}, "interband_ε2": {"0.5 eV": 27, "0.75 eV": 25, "1 eV": 19, "1.25 eV": 13, "1.5 eV": 8.3, "2 eV": 5.5, "3 eV": 2.2, "5 eV": 3.1}, "plasmonic_quality_−ε1/ε2_at_633_nm": 0.42, "colour_CIELAB": {"L*": 72, "a*": -8, "b*": 45, "C*": 46}, "sunlight_absorbed_by_an_opaque_piece_percent": 53, "daylight_through_a_10_nm_film_percent": 65, "width_of_hyperbolic_range_eV": 0.0, "absorption_of_a_small_sphere_in_water_um2_per_um3": {"400 to 700 nm": 34, "700 to 1350 nm": 11}, "mean_interband_ε2_from_800_to_2500_nm": 18}, "structure": {"cell": {"a": 7.302, "b": 4.012, "c": 6.694, "beta": 94.98}, "sites": [["La", "4i", 0.1485, 0, 0.2447], ["C", "4i", 0.4311, 0, 0.0558], ["H", "4i", 0.1864, 0, 0.611]], "relaxed_in": "r²SCAN", "starting_structure": "a calculated one from the Open Quantum Materials Database"}, "ground_state": {"method": "r²SCAN", "program": "dft", "energy_above_hull_meV_per_atom": 0, "magnetic_order": "none"}, "notes_on_the_results": {"notes": ["The free electrons' plasma energy is 3.04 eV (4.0 along a, 2.7 along b and 2.1 perpendicular to the ab plane). The plasmon is given for light polarised in the direction in which the crystal conducts best. With the transitions between bands, the lowest plasmon lies at 2.68 eV, where that polarisation's ε₁ rises through zero and ε₂, with the free electrons' part, is 0.88.", "Up to 8 eV, the mean ε₂ of the transitions between bands has local peaks of 3.8 at 3.9 eV and 4.3 at 5.4 eV. For light polarised in the direction in which the crystal conducts best, the ε₂ of the transitions between bands is already over 1 at 0.3 eV, the lowest energy that is looked at, so no onset is given. But it falls under 1 higher up. Counting only energies below 5 eV, it stays there longest from 2.47 eV, and that stretch ends at 2.78 eV. It stays under 1 from the plasmon up to 2.78 eV, which is a clear window of 0.11 eV.", "At 633 nm, by axis, ε is −6.7 + 3.5i at 5° from a, −0.90 + 8.8i nearly perpendicular to the ab plane and 0.11 + 5.7i along b. Depending on the polarisation, the reflectance runs from 32 to 74%, a contrast of 41 points by the unrounded values.", "Between 0.5 and 5 eV, a small sphere of it in water absorbs with its most prominent peak at 2.29 eV, where its cross-section for each volume is 71 μm² per μm³ and ε is −3.1 + 1.6i for the polarisation that absorbs most. The sphere's plasmon needs ε₁ near −3.5 and a small ε₂.", "From 0.52 eV to 2.26 eV, ε₁ is negative for one polarisation and positive for another, and that is the widest of several such stretches. But to count as hyperbolic it has to be larger in size than ε₂ in both, and no such range is 0.05 eV wide. Within that stretch it comes nearest at 1.44 eV, where ε is −16 + 9.5i perpendicular to the bc plane and 2.0 + 11i along c."]}, "run_times": {"this_property": ["r²SCAN single point with independent-particle optics (6 atoms, 648 k-points, 324-point k-mesh for the optics, 71 bands, k·p interpolation between the k-points): 67 s on 4 vCPUs (Intel Xeon)."]}}